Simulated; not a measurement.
{"formula": "FrFeF3", "space_group": "C2/m", "property": "relaxed structure and formation energy", "method": {"name": "r²SCAN+U (U = 2.5 eV on Fe)", "program": "dft", "known_error": "On oxides and halides with a U in our tests, it missed measured formation enthalpies by 0.03 eV per atom and volumes by 1% on average."}, "notes": ["DFT took every step of the relaxation. No distortion of lower symmetry was looked for, except any that an order of spins or orbitals brings, so the crystal may be unstable against one.", "The values with spin–orbit coupling rest on a further run, with no atom moved and the spins started along c. All the others leave it out.", "The hull is built from a list of measured and predicted phases of these elements, in the same method. Most of those were relaxed by a learned potential and then loosely by DFT, which in a few left the potential's cell as it was.", "The energies of the metals with a U, and of O₂, F₂ and Cl₂, each have a shift that is fitted to measured formation enthalpies.", "In our tests on fluorides of Cr and Co, the method favoured the metal's higher valence by about 0.2 eV per metal atom, which bears on the energy above the hull.", "A label such as Fr1 counts that element's sites, in the structure's order.", "The formation energy is relative to bcc Fr (a calculated form, as the solid has never been made), Fe's fitted energy and F₂'s fitted energy.", "Nearly all the compounds of Fr from which the hull is built are copies of like elements' compounds, so a missing competing phase is likelier than usual.", "Francium has no stable isotope, so this crystal is radioactive.", "Its gap is called direct or indirect in the zone of the magnetic cell, which is twice as large as the crystal's primitive cell and folds its bands.", "In our tests on five chlorides and bromides, the gap in r²SCAN with a U was up to 1.5 eV too narrow. We have tested no fluoride, whose gap may be several eV too narrow.", "r²SCAN+U can choose the wrong magnetic order, or give one to a crystal that really has none.", "With a U, an order of the d orbitals can distort a crystal far more than it really does."], "caution": "Some of these results are doubtful; see the notes after them.", "structure": {"cell": {"a": 11.022, "b": 6.376, "c": 8.592, "beta": 117.67}, "sites": [["Fr", "2a", 0, 0, 0], ["Fr", "4i", 0.214, 0, 0.6406], ["Fe", "2d", 0, 0.5, 0.5], ["Fe", "4i", 0.3781, 0, 0.1321], ["F", "2b", 0, 0.5, 0], ["F", "4e", 0.25, 0.25, 0], ["F", "4i", 0.3004, 0, 0.3248], ["F", "8j", 0.0097, 0.2865, 0.3157]], "relaxed_in": "r²SCAN+U (U = 2.5 eV on Fe)", "before_relaxation": {"source": "a guess, made by putting other elements into another crystal's structure, with its cell estimated from like compounds, by learned potentials and a fit to DFT's volumes", "space_group": "R-3m", "cell": {"a": 6.308, "c": 22.818}, "sites": [["Fr", "3a", 0, 0, 0], ["Fr", "6c", 0, 0, 0.2143], ["Fe", "3b", 0, 0, 0.5], ["Fe", "6c", 0, 0, 0.379], ["F", "9e", 0.5, 0, 0], ["F", "18h", 0.1468, 0.8532, 0.5592]]}}, "values": {"formation_energy_eV_per_atom": -2.709, "energy_above_hull_meV_per_atom": 0, "band_gap_eV": 3.06, "gap_is_direct": false, "least_direct_gap_eV": 3.07, "density_g_per_cm3": 6.26, "volume_Å3_per_atom": 17.82, "magnetic_order": "antiferromagnetic", "kind_of_order_is_decided_in_this_method": true, "net_moment_μB_per_formula_unit": 0.0, "formation_energy_with_spin_orbit_eV_per_atom": -2.709, "band_gap_with_spin_orbit_eV": 3.06, "dimensions_of_bonding": 3, "is_polar": false, "nearest_neighbours_Å": {"Fe–F": 2.01, "Fr–F": 3.18}, "neighbours": {"Fr1": "12 F (4 at 3.18, 4 at 3.19 and 4 at 3.23 Å) [FrF₁₂ cuboctahedron]", "Fr2": "12 F at 3.20 to 3.33 Å [FrF₁₂ anticuboctahedron]", "Fe1 and Fe2": "6 F at 2.01 to 2.19 Å [FeF₆ octahedron, angles 79 to 100°]", "F1 and F2": "2 Fe at 2.08 to 2.12 Å (180° apart) and 4 Fr at 3.18 to 3.33 Å", "F3 and F4": "2 Fe at 2.01 to 2.19 Å (84° apart) and 4 Fr at 3.19 to 3.27 Å"}, "shortest_distances_of_other_pairs_Å": {"Fe–Fe": 2.8, "Fr–Fe": 3.74}, "lowest_mixture_of_other_formulas": [{"formula": "Fr4Fe3F10", "space_group": "Cmce", "share_of_atoms": 0.85, "formation_energy_eV_per_atom": -2.735, "structure_is_by_analogy": true}, {"formula": "FeF2", "space_group": "P4_2/mnm", "share_of_atoms": 0.15, "formation_energy_eV_per_atom": -2.537, "structure_is_from": "the Materials Project"}], "energy_above_that_mixture_meV_per_atom": -3}, "notes_on_the_results": {"notes": ["The crystal's relaxation began in space group R-3m with 15 atoms in the primitive cell, and didn't keep that symmetry.", "Through its 6 F, Fe1 shares faces with 2 Fe. Through its 6 F, Fe2 shares a face with 1 Fe, and corners with 3 Fe (Fe–F–Fe 180°). That count leaves out Fr.", "Another structure of this formula, one built by analogy with a form of CsFeF₃, in space group C2/c, lies 2 meV per atom above the crystal, which counts as a tie, and its volume is about 4% smaller.", "Occupations of the d shells' natural orbitals, out of 1 for each spin, with U = 2.5 eV on Fe: Fe1, majority 1.00 × 4, 0.99 and minority 0.99, 0.10, 0.07, 0.04, 0.03; Fe2, majority 1.00 × 5 and minority 0.99, 0.09, 0.07, 0.03 × 2.", "The electrons with a U may settle in several states, and this is the lowest that a search found in this cell. The orbitals with a U have less symmetry than the starting structure, and the atoms were free to follow."]}, "run_times": {"relaxation_and_ground_state": ["r²SCAN+U single point, 11 runs (15 atoms): from 28 s (3×3×3 k-mesh, light settings) to 4.4 min (49 k-points, spin-polarised) on 4 vCPUs (Intel Xeon), summing to 25 min.", "r²SCAN+U single point, 16 runs (spin-polarised): from 8 s (30 atoms, 12 k-points, light settings) to 4.0 min (30 atoms, 18 k-points, light settings) on 16 vCPUs, summing to 21 min.", "r²SCAN+U search for the lowest filling of the orbitals, 2 runs (15 atoms, spin-polarised, light settings): 10 min (12 k-points) and 28 min (16 k-points) on 4 vCPUs (Intel Xeon).", "r²SCAN+U search for the lowest filling of the orbitals (30 atoms, 9 k-points, spin-polarised, light settings): 2.2 min on 16 vCPUs (Intel Xeon).", "r²SCAN+U relaxation, 5 runs (15 atoms, spin-polarised): from 4.1 min (48 k-points, 10 steps) to 20 min (168 k-points, 5 steps) on 16 vCPUs (Intel Xeon), summing to 45 min.", "r²SCAN+U relaxation (30 atoms, 84 k-points, spin-polarised, 4 steps): 16 min on 32 vCPUs (Intel Xeon).", "r²SCAN+U relaxation, with its SCF unconverged (30 atoms, 84 k-points, spin-polarised): 8.8 min on 16 vCPUs (Intel Xeon).", "r²SCAN+U single point with band energies, 3 runs (30 atoms, spin-polarised): from 19 s (12 k-points, bands at 11 k-points) to 2.9 min (84 k-points, bands at 22 k-points) on 16 vCPUs, summing to 5.5 min.", "r²SCAN+U+SOC single point with band energies (30 atoms, 12 k-points, bands at 11 k-points): 13 min on 16 vCPUs (Intel Xeon).", "Together these used 38 vCPU-hours."]}}